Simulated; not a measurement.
{"formula": "CaPtZn3", "space_group": "Cmcm", "property": "electric field gradients and quadrupole couplings", "method": {"name": "r²SCAN", "program": "dft", "known_error": "These runs use's own PAW data, which differ from the ground state's."}, "notes": ["The gradients are for atoms at rest. Vzz is the tensor's principal value of largest size. A coupling is the size of eQVzz/h, for the isotope's tabulated quadrupole moment Q (Stone, IAEA, INDC(NDS)-0833, 2021). A site's number counts its element's sites in the structure's order.", "Spin–orbit coupling is left out, which can move the gradients at and beside Pt. In our tests it moved some heavy elements' by next to nothing, and Bi's in Bi₂Se₃ by over half.", "We haven't compared a gradient at Pt with measurement, so the known error doesn't cover it."], "caution": "Some of these results are doubtful; see the notes after them.", "values": {"sites": {"Ca": {"Vzz_1e21_V_per_m2": 2.3, "asymmetry": 0.11, "isotope": "43Ca", "quadrupole_coupling_size_MHz": 2.27, "highest_NQR_line_MHz": 0.486}, "Pt": {"Vzz_1e21_V_per_m2": 9.24, "asymmetry": 0.86, "Vzz_axis": "along c"}, "Zn1": {"Vzz_1e21_V_per_m2": -6.59, "asymmetry": 0.1, "isotope": "67Zn", "quadrupole_coupling_size_MHz": 19.4, "highest_NQR_line_MHz": 5.82}, "Zn2": {"Vzz_1e21_V_per_m2": -2.29, "asymmetry": 0.94, "isotope": "67Zn", "quadrupole_coupling_size_MHz": 6.74, "highest_NQR_line_MHz": 1.8}}}, "structure": {"cell": {"a": 5.864, "b": 11.008, "c": 5.755}, "sites": [["Ca", "4c", 0, 0.2466, 0.25], ["Pt", "4c", 0, 0.8665, 0.25], ["Zn", "4c", 0, 0.6422, 0.25], ["Zn", "8e", 0.2568, 0, 0]], "relaxed_in": "r²SCAN", "starting_structure": "a calculated one from the Alexandria database"}, "ground_state": {"method": "r²SCAN", "program": "dft", "energy_above_hull_meV_per_atom": 50, "magnetic_order": "none"}, "notes_on_the_results": {"notes": ["By Löwdin's projections in the DFT code, Pt's d orbitals hold 9.36 electrons, and dxy + dx²−y² − (dxz + dyz)/2 − dz² is −0.02, with z along the axis of Vzz. These counts move charge from anions to cations, so they compare only between sites with like neighbours, and to about 0.03 electron. A positive imbalance makes Vzz more positive, but uneven p orbitals, which aren't counted, often outweigh it.", "The gradient at Pt is what is left of large parts that cancel.", "At Ca, Zn1 and Zn2, a coarser mesh of k-points may change the gradient by up to a quarter, or by 0.04 × 10²¹ V/m² where it is small.", "Where the asymmetry is near 1, Vzz's sign and axis say little."]}, "run_times": {"this_property": ["r²SCAN single point with electric field gradients (10 atoms, 2,200 k-points): 74 s on 4 vCPUs (Intel Xeon).", "r²SCAN single point with electric field gradients on a coarser k-mesh as a check (10 atoms, 1,024 k-points): 64 s on 4 vCPUs (Intel Xeon).", "r²SCAN single point (10 atoms, 504 k-points): 39 s on 4 vCPUs (AMD EPYC).", "Together these used 12 vCPU-minutes."]}}